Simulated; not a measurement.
{"formula": "CsNaCeBr6", "space_group": "P-31c", "property": "band gap", "method": {"name": "HSE06, without phonons or spin–orbit coupling, but for the values that name the coupling", "program": "dft", "known_error": "In our three tests on gaps that end in an empty f level, HSE06 without spin–orbit coupling lay 0 to 1.1 eV above the measured optical gap."}, "notes": ["HSE06's band edges were sought on its k-mesh, at points where the ground state's bands lie at or near their edges, and where its own levels pointed to a narrower gap. So a place that symmetry doesn't fix is usually taken from those bands, and is only rough.", "The change that spin–orbit coupling makes to the gap is from HSE06 made self-consistent with it.", "Coordinates of k are in the reciprocal axes of the conventional cell.", "The remaining notes are on the crystal's structure and ground state.", "r²SCAN leaves the 4f electron of trivalent Ce at the Fermi level, which can make an insulator a metal. A partly filled 4f shell has several states in r²SCAN, and a calculation can end in one that is up to 0.1 eV per atom above the lowest."], "caution": "The crystal's structure or ground state is in some doubt; see the notes after the results.", "structure": {"cell": {"a": 7.426, "c": 15.427}, "sites": [["Cs", "2b", 0, 0, 0], ["Na", "2c", "1/3", "2/3", 0.25], ["Ce", "2d", "2/3", "1/3", 0.25], ["Br", "12i", 0.014, 0.3808, 0.6439]], "relaxed_in": "r²SCAN+rVV10", "starting_structure": "a calculated one from the Alexandria database"}, "values": {"band_gap_eV": 2.72, "gap_type": "indirect, but nearly direct", "valence_top_at": "near k = (0.19, 0.16, 0.4)", "conduction_bottom_at": "Γ", "least_direct_gap_eV": 2.74, "least_direct_gap_at": "M", "band_gap_with_spin_orbit_eV": 2.5, "gap_type_with_spin_orbit": "direct", "valence_top_with_spin_orbit_at": "Γ", "least_direct_gap_with_spin_orbit_eV": 2.5}, "ground_state": {"method": "r²SCAN+rVV10", "program": "dft", "energy_above_hull_meV_per_atom": 52, "band_gap_eV": 1.54, "magnetic_order": "none"}, "notes_on_the_results": {"notes": ["The remaining notes are on the crystal's structure and ground state.", "Its Ce comes out tetravalent, with no moment, which is doubtful in a compound without N, O, F or Cl: in our tests Ce was trivalent in all 30 such compounds that had a gap and a measured structure, though most of their formulas ask for that. So the real crystal, if it exists, may have moments on Ce, and then a narrower gap or none, whatever the method's usual error."]}, "run_times": {"this_property": ["HSE06 single point with band energies (18 atoms, 18 k-points, bands at 3 k-points): 2.8 min on 32 vCPUs (Intel Xeon).", "HSE06 single point with band energies (18 atoms, 12 k-points, bands at 3 k-points): 2.8 min on 16 vCPUs (Intel Xeon).", "r²SCAN+SOC single point with band energies (18 atoms, 12 k-points, with a search for the band edges over many further k-points): 24 s on 16 vCPUs (AMD EPYC).", "HSE06+SOC single point with band energies (18 atoms, 12 k-points, bands at 1 k-point): 14 min on 32 vCPUs (Intel Xeon).", "r²SCAN single point, 2 runs (18 atoms): 15 s (18 k-points) and 24 s (75 k-points) on 4 vCPUs (Intel Xeon).", "r²SCAN single point with band energies, 3 runs (18 atoms, 18 k-points): from 9 s (bands at 38 k-points) to 22 s (bands at 32 k-points) on 16 vCPUs, summing to 42 s.", "Together these used 10 vCPU-hours."]}}